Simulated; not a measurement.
{"formula": "Cd3(AsO4)2", "space_group": "P2_1/c", "property": "doping limits", "method": {"name": "r²SCAN supercells of the charged native defects, at one k-point, corrected for their size, and set against HSE06's band edges", "program": "VASP 6.6.1, with our DFT code for the band edges and the permittivity, and pydefect 0.10.1 for the correction", "known_error": "Where two crystals' limits differed by 0.75 eV or more, the one with the lower value had reached the higher measured carrier density in 26 of 26 p-type pairs, mostly against three oxides, and 36 of 47 n-type ones, and in wide gaps the limits can be too hopeful by 0.7 eV or more."}, "notes": ["The limits are from vacancies of Cd, As and O; the vacancy of a whole AsO₄ ion; interstitial Cd, As and O; the antisites O on Cd, O on As, Cd on O, As on O, As on Cd and Cd on As. Of the sites of O, only three were calculated. Net charges are in brackets, with any spin. With its electrons paired, each is taken at its usual charges, or, if it has none, at growing charges of both signs, up to one that is too great for it, and beyond 4 only as far as its ions' full charges lead. Unpaired electrons are tried where one of those states has a level for them. A listed state needn't be the defect's stable one anywhere in the gap, and at a high charge may include carriers that the host traps beside it. No molecular ion was calculated as an interstitial. The supercell has 104 atoms, and its images lie 10.6 Å apart. There, at one mean-value k-point, away from Γ, VASP relaxed 153 defect structures with PBEsol, and then, with r²SCAN, each defect's best at each charge that it held. A relaxation stops, often at its first step in the second functional, once it is predicted to gain under 4 meV more in the first or 8 meV in the second, and that gain is counted. One that runs out of steps may have up to 50 meV left. The size correction (after Kumagai and Oba) uses a static permittivity of 10.3 to 11.6 by axis.", "A limit is the Fermi level at which the first of these native defects costs nothing, and says nothing of whether a dopant dissolves or is shallow.", "The remaining notes are on the crystal's structure and ground state.", "The gap of an oxide of Zn, Cd, In or tetravalent Sn in r²SCAN is often half the real one."], "caution": "Some of these results are doubtful; see the notes after them.", "values": {"host_band_gap_eV": 3.5, "p_type_limit_above_valence_band_eV": 1.8, "n_type_limit_below_conduction_band_eV": -0.43, "growth_for_these_limits": "the best for each doping"}, "structure": {"cell": {"a": 9.283, "b": 12.048, "c": 6.634, "beta": 98.36}, "sites": [["Cd", "4e", 0.0513, 0.1165, 0.1557], ["Cd", "4e", 0.2817, 0.0809, 0.666], ["Cd", "4e", 0.356, 0.692, 0.6305], ["As", "4e", 0.082, 0.6366, 0.8922], ["As", "4e", 0.3931, 0.0877, 0.187], ["O", "4e", 0.0764, 0.2043, 0.5972], ["O", "4e", 0.0787, 0.5669, 0.6697], ["O", "4e", 0.1204, 0.5624, 0.1089], ["O", "4e", 0.2115, 0.7345, 0.8759], ["O", "4e", 0.2644, 0.0761, 0.9812], ["O", "4e", 0.2921, 0.1341, 0.3617], ["O", "4e", 0.47, 0.5383, 0.7518], ["O", "4e", 0.477, 0.6813, 0.3457]], "relaxed_in": "r²SCAN", "starting_structure": "a measured one from the Crystallography Open Database"}, "ground_state": {"method": "r²SCAN", "program": "our DFT code", "energy_above_hull_meV_per_atom": 0, "magnetic_order": "none"}, "notes_on_the_results": {"notes": ["Aligned by the mean electrostatic potential, HSE06's valence-band top lies 0.76 eV below r²SCAN's, and its conduction-band bottom 0.39 eV above r²SCAN's, whose gap is 2.36 eV with the supercell's settings. The chemical potentials are bounded by the crystal's competing phases, calculated in our DFT code with r²SCAN at 0 K, and by O₂ at 1000 K and 1 bar, with free energies from CODATA and the NIST-JANAF tables. Any lower form of its own formula is ignored.", "p-type limit: 1.80 eV, counted from the valence-band top into the gap. With the Fermi level there, interstitial Cd (2+) costs nothing. This is in the growth that favours p-type doping most, with chemical potentials, counted from the elements at 0 K, of −1.78 eV for Cd, −2.21 eV for As and −1.10 eV for O, in equilibrium with O₂ gas at 1000 K and 1 bar and solid Cd₂As₂O₇ (structure by analogy). The limit depends on how stable solid Cd₂As₂O₇ really is, for which only a predicted structure was used.", "In that growth, with the Fermi level at the valence-band top, the formation energies, in the order in which the donors would pin it, are −3.60 eV for interstitial Cd (2+), −3.08 eV for the O vacancy (2+), −6.04 eV for Cd on O (4+), −4.43 eV for the AsO₄ vacancy (3+), −2.77 eV for Cd on O (2+), −3.58 eV for Cd on O (3+, spin 1/2), −3.43 eV for As on Cd (3+), −5.72 eV for As on O (5+), −3.33 eV for interstitial As (3+), −1.80 eV for As on Cd (2+, spin 1/2), −4.43 eV for interstitial As (5+), −3.44 eV for interstitial As (4+, spin 1/2), −0.68 eV for As on Cd (+), 0.48 eV for As on O (2+, spin 1/2), 3.54 eV for O on Cd (3+, spin 1/2), 2.59 eV for As on O (+), 5.92 eV for O on As (2+, spin 1/2), 6.30 eV for O on Cd (2+), 10.55 eV for O on As (3+), 5.20 eV for O on Cd (+, spin 1/2) and 6.46 eV for O on As (+). Where a defect costs more at a greater charge, by these energies it never takes that charge with the Fermi level in the gap. For a lower form of O on Cd (2+), As on O (3+), As on O (7+) and As on O (4+) there is only a rough estimate from PBEsol, by which each would pin the Fermi level later. Interstitial Cd (2+) has 6 O at 2.21 to 2.55 Å, and one Cd atom has moved 1.3 Å away from it.", "n-type limit: −0.43 eV, counted from the conduction-band bottom into the gap, and so inside the band. Only with the Fermi level there would the Cd vacancy (2−) and interstitial O (2−) cost nothing. In a gap this wide, the error in that edge leaves it open whether n-type doping is hindered. This is in the growth that favours n-type doping most, with chemical potentials, counted from the elements at 0 K, of −0.90 eV for Cd, −0.55 eV for As and −1.85 eV for O, in equilibrium with solid Cd₃As₂O₆ (structure by analogy). The limit depends on how stable solid Cd₃As₂O₆ really is, for which only a predicted structure was used.", "In that growth, with the Fermi level at the conduction-band bottom, the formation energies, in the order in which the acceptors would pin it, are 0.85 eV for the Cd vacancy (2−), 0.85 eV for interstitial O (2−), 3.40 eV for Cd on As (3−), 1.86 eV for As on O (−), 4.13 eV for O on Cd (2−), 4.24 eV for Cd on As (2−, spin 1/2), 2.13 eV for interstitial O (−, spin 1/2), 7.83 eV for O on As (3−), 7.97 eV for O on As (2−, spin 1/2), 5.18 eV for O on Cd (−, spin 1/2) and 9.43 eV for O on As (−). For the As vacancy (5−) there is only a rough estimate from PBEsol, by which it would pin the Fermi level later. Around the Cd vacancy (2−), its 6 nearest O (at first 2.21 to 2.48 Å away) move by 0.1 to 0.5 Å outwards.", "HSE06 often falls short in a gap this wide. DD-RSH-CAM, a hybrid whose exact exchange follows the crystal's screening in r²SCAN, puts the band edges 5.3 eV apart, by our DFT code and without spin–orbit coupling. In oxides that is often 0.5 eV or more too wide. With its edges in place of HSE06's, the same defects would give a p-type limit of 3.14 eV and an n-type limit of 0.06 eV. In our tests on four oxides and nitrides, published n-type limits lay within about 0.2 eV of DD-RSH-CAM's, and three p-type ones between the two hybrids'.", "O on Cd (4+), O on As (4+) and the Cd vacancy (−) are left out, since each doesn't hold that charge here, and takes electrons from the valence band or from distant atoms. O on Cd (4−), O on Cd (3−), O on As (5−), O on As (4−), Cd on O (2−), Cd on O (−), As on O (3−) and As on O (2−) are left out, since each doesn't hold that charge here, and gives electrons to the conduction band or to distant atoms. Whether a defect holds a charge was tested only in PBEsol or r²SCAN, so a state that is left out might be held with the Fermi level between r²SCAN's band edge and HSE06's. The n-type limit lies beyond r²SCAN's own band edge, so such a state could pin the Fermi level sooner. One of the runs for each of O on As (+) and O on Cd (2−) gave no usable energy, so a cheaper form may have been missed. A hole or an electron in a wide orbital that is made of a band's own states is taken to move with that band's edge from r²SCAN to HSE06. The formation energies above include that change, which is 1.51 eV for O on Cd (2+), 0.76 eV for O on Cd (3+, spin 1/2) and 3.02 eV for O on As (3+)."]}, "run_times": {"this_property": ["Our DFT code, r²SCAN single point (52 atoms, 12 k-points): 28 s on 4 vCPUs (AMD EPYC).", "Our DFT code, HSE06 single point with band energies (52 atoms, 12 k-points, bands at 1 k-point): 5.1 min on 32 vCPUs (AMD EPYC).", "Our DFT code, r²SCAN single point with band energies (52 atoms, 45 k-points, bands at 4 k-points): 31 s on 16 vCPUs (AMD EPYC).", "Our DFT code, r²SCAN DFPT Γ-point phonons, permittivity and Born charges with their ground state (52 atoms, 24 k-points, further k-points of its own for the field's response): 10 min on 16 vCPUs (AMD EPYC).", "pydefect, finite-size charge corrections, 184 runs: 2 to 4 s each on 4 vCPUs, summing to 7.9 min.", "Our DFT code, r²SCAN DFPT permittivity and Born charges with their ground state (52 atoms, 24 k-points, further k-points of its own for the field's response): 2.9 min on 16 vCPUs (AMD EPYC).", "Our DFT code, RPA@r²SCAN dielectric matrix at one q-point with its ground state (52 atoms, 2 k-points, 3,062 empty bands, 100 eV screening cutoff): 7.8 min on 16 vCPUs (Intel Xeon).", "Our DFT code, DD-RSH-CAM single point (52 atoms, 12 k-points): 4.8 min on 32 vCPUs (AMD EPYC).", "Our DFT code, DD-RSH-CAM's screened stand-in single point with band energies (52 atoms, 12 k-points, bands at 1 k-point): 9.2 min on 32 vCPUs (Intel Xeon).", "Its runs, timed or not, include those on the perfect crystal, and any on an element, but not those behind its hull of competing phases."]}}